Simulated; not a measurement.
{"material": "amorphous SiO₂/largely crystalline HfO₂ with an oxide layer of 50% B and 50% Y", "family": "dipole layers between amorphous silica and largely crystalline hafnia", "design": {"dopant": "B", "codopant": "Y", "share": 50}, "added_cations_1e14_per_cm2": {"B": 3.63, "Y": 3.63}, "method": "Learned potentials made this structure. NEP89 quenched the two films, and PET-MAD relaxed them, and then, with every mass set to 25 u, melted the middle of the stack at 5000 K, held it at 3200 K for 4.5 ps, cooled it to 1400 K in 9 ps and then to 100 K, and relaxed it. r²SCAN at 500 eV (PAW, Γ point, dipole correction) then relaxed it for up to 12 steps, towards 0.12 eV/Å. Atoms tagged 0 stayed where the potentials put them, and those tagged 2 moved as one body. The undoped stacks' and crystalline oxides' values were calculated beforehand in the DFT code, with the same PAW files. A threshold shift is the vacuum step of a blank, which is the same stack with a layer of HfO₂, less this stack's.", "check_against_measurements": "This method missed its check: for six elements, differences between mean shifts were 0.32 V off, where 0.25 was allowed and predicting no change gives 0.44. That supports a large change's direction, and not its size. The other quantities are unchecked. No measured shift was compared for B. Measured with Y alone, in other stacks: −0.14 V for 0.1 nm of its oxide, and −0.22 V for 0.7 nm (Zheng et al., IEEE Transactions on Electron Devices, 2022).", "limits": "There is no silicon channel, gate metal or fixed charge, and the layer was put at the interface by hand. The potentials have no explicit long-range electrostatics. PET-MAD's energies favour large dipoles more than r²SCAN's do, so it probably exaggerates differences between layers. The slab's free faces can set its gap. The melt's height is fixed by an assumed volume for each oxide, which the added thickness mostly repeats.", "note": "This is one small glass. Its step scatters from glass to glass by 0.6 to 1.2 V, depending on the layer, so only the mean of many is a prediction. A state's shares are as the DFT code divides it among the atoms, and another division would give other shares.", "zero_of_the_shifts": "The blank only adds HfO₂ to HfO₂, which should shift nothing, yet its vacuum step lies 0.26 ± 0.05 V from that of the stack with no layer, for an unknown cause. So the zero of these shifts is unsure by about that much, and those from the blank were mostly more negative than the measured ones. This layer's mean shift is negative from the blank and positive from the stack with no layer, so the calculation doesn't show which way it moves a threshold.", "threshold_shift_of_all_cells_V": {"mean": -0.194, "standard_error": 0.08, "cells": 128, "mean_from_the_stack_with_no_layer": 0.071}, "r2SCAN": {"vacuum_step_hafnia_less_silica_eV": -1.926, "slab_gap_eV": 4.0, "highest_filled_state_shares": {"O": 0.95, "Si": 0.04, "Hf": 0.0, "Y": 0.0, "B": 0.0}, "lowest_empty_state_shares": {"O": 0.39, "Si": 0.0, "Hf": 0.61, "Y": 0.0, "B": 0.0}, "threshold_shift_V": 1.152, "largest_force_left_eV_per_angstrom": 0.109, "dopants": {"B": {"effective_coordination_number": 2.95, "oxygen_bond_angstrom": 1.368, "share_of_its_oxygens_on_Si": 0.27, "share_of_its_oxygens_on_Hf": 0.27}, "Y": {"effective_coordination_number": 5.66, "oxygen_bond_angstrom": 2.286, "share_of_its_oxygens_on_Si": 0.3, "share_of_its_oxygens_on_Hf": 0.45}}, "Si_O_Si_bridges": 46, "oxygens_on_one_Si": 5, "O_O_bonds": 0}, "structure_from_the_learned_potentials": {"cell_angstrom": [10.5, 10.5, 29.0], "elements": "O O O O O O Si O O O O Si O Si O O O O O O Si Si O O O Si O O Si Si O O Si O O O Si Si O O O Si O Si O Si O O O O O Si Si Si O O Si Si O Si O Si O Si O O O Si O O O Si O O O Hf O O O Hf Hf Hf O O O Hf Hf O O O O O O O O O O O Hf O O Hf O Hf O Hf O O Hf Hf O O Hf O O Hf Hf Hf O O O O O Hf Hf Hf O O O O O O Hf O O O Hf Hf O O Hf Hf O O O O O Y B O Y Y O O O O O O O O Y B B B", "tags": "10001101011011010100010001101011110100110100101110011000110110110010001012112222121121221212222111111221211221212112211222212111121221121112221211111111111111111111", "positions_angstrom": [[1.243, 7.354, 12.416], [0.661, 9.747, 8.274], [6.392, 0.08, 6.009], [7.056, 6.276, 7.899], [9.204, 1.189, 11.936], [6.545, 4.536, 9.799], [3.548, 4.322, 8.521], [1.802, 1.136, 12.903], [1.014, 5.761, 5.651], [1.893, 8.885, 10.358], [7.808, 7.762, 13.914], [2.032, 4.522, 5.95], [3.81, 6.829, 11.708], [6.577, 9.412, 10.117], [0.21, 8.219, 6.156], [8.605, 2.137, 9.562], [8.786, 9.761, 6.999], [3.576, 5.322, 9.756], [6.623, 9.384, 8.424], [3.448, 2.837, 9.168], [7.683, 5.137, 8.83], [4.388, 8.327, 11.849], [4.848, 4.446, 7.552], [6.923, 8.059, 6.074], [3.56, 4.6, 5.298], [10.232, 6.312, 9.658], [4.974, 4.364, 11.856], [0.083, 6.417, 8.063], [1.6, 10.21, 9.497], [8.781, 2.547, 8.024], [7.407, 8.325, 11.086], [2.495, 4.491, 12.149], [2.666, 10.363, 13.496], [3.292, 9.31, 12.463], [0.452, 0.403, 5.896], [0.446, 2.905, 11.888], [10.4, 6.648, 6.452], [6.131, 1.59, 6.577], [0.676, 5.212, 10.412], [0.285, 9.854, 12.173], [1.228, 3.154, 5.501], [0.838, 4.441, 11.848], [7.602, 1.926, 7.136], [0.953, 1.858, 6.462], [10.17, 7.731, 10.431], [5.069, 4.354, 5.945], [8.733, 5.772, 9.852], [5.04, 8.998, 10.521], [4.278, 4.619, 14.868], [2.431, 1.623, 7.072], [10.278, 2.245, 7.516], [0.378, 1.13, 11.842], [8.001, 1.677, 10.999], [3.51, 1.493, 8.264], [5.62, 2.829, 5.625], [5.017, 1.381, 7.73], [7.101, 7.477, 12.492], [6.555, 4.446, 11.429], [8.871, 6.285, 5.966], [3.709, 5.27, 11.361], [0.904, 0.931, 10.29], [7.275, 6.494, 6.307], [7.07, 5.85, 12.124], [0.718, 8.509, 11.416], [2.263, 4.556, 7.562], [8.531, 4.134, 7.892], [6.976, 0.423, 10.643], [10.399, 9.663, 6.829], [6.222, 5.468, 5.552], [3.064, 0.186, 9.073], [2.098, 9.706, 14.811], [7.186, 9.444, 6.888], [2.614, 9.505, 18.357], [3.99, 10.189, 23.689], [7.736, 9.134, 19.487], [9.291, 7.904, 19.642], [9.227, 2.542, 21.688], [7.486, 7.749, 23.644], [7.492, 10.192, 23.692], [5.738, 3.79, 23.272], [5.777, 2.858, 19.544], [7.489, 1.132, 22.167], [9.149, 4.136, 17.978], [7.449, 1.36, 20.014], [3.988, 2.496, 23.639], [0.586, 0.087, 18.256], [3.993, 6.376, 22.166], [9.24, 0.012, 21.878], [2.215, 6.779, 17.986], [3.987, 4.94, 23.697], [0.381, 9.16, 19.715], [2.233, 2.536, 21.687], [0.493, 4.936, 23.702], [9.234, 7.79, 21.686], [5.742, 0.013, 21.875], [7.484, 3.885, 19.767], [3.844, 1.648, 16.081], [5.566, 6.908, 18.016], [2.208, 2.8, 19.554], [9.216, 1.044, 18.08], [0.424, 3.828, 19.748], [5.742, 9.041, 23.264], [5.735, 2.54, 21.684], [3.992, 5.432, 18.447], [7.488, 4.941, 23.701], [9.166, 2.675, 19.511], [1.387, 3.566, 15.134], [0.483, 2.494, 23.642], [9.236, 3.791, 23.276], [5.898, 8.013, 19.587], [5.741, 5.26, 21.882], [3.964, 1.448, 19.863], [7.489, 6.38, 22.172], [5.372, 9.707, 18.758], [0.379, 5.47, 16.267], [2.243, 9.038, 23.265], [0.493, 6.374, 22.169], [7.303, 0.127, 18.152], [2.305, 4.282, 18.072], [2.249, 7.785, 21.68], [7.482, 2.498, 23.645], [3.996, 7.747, 23.637], [9.241, 5.264, 21.89], [2.119, 7.979, 19.566], [3.989, 1.127, 22.164], [0.423, 5.254, 18.266], [0.528, 6.59, 20.016], [0.155, 9.061, 16.965], [0.49, 1.344, 20.034], [0.498, 7.744, 23.636], [7.411, 6.313, 16.303], [2.241, 5.258, 21.879], [9.24, 9.043, 23.27], [4.008, 4.038, 19.909], [7.497, 6.612, 19.949], [0.491, 10.185, 23.695], [7.487, 5.405, 18.091], [3.992, 0.54, 17.919], [3.963, 6.914, 20.007], [2.238, 0.01, 21.876], [0.488, 1.126, 22.169], [2.239, 3.79, 23.272], [2.066, 1.474, 17.995], [5.742, 7.789, 21.68], [5.875, 1.575, 17.926], [4.702, 9.978, 16.051], [0.142, 7.35, 14.462], [5.988, 7.949, 15.589], [3.611, 5.738, 15.095], [5.585, 8.058, 12.958], [1.863, 7.912, 15.897], [9.071, 7.71, 15.893], [5.675, 4.355, 18.011], [7.504, 9.296, 16.646], [9.329, 6.739, 18.048], [4.058, 0.708, 13.98], [0.138, 5.362, 13.034], [4.049, 6.944, 15.597], [2.209, 5.806, 14.916], [7.259, 2.991, 11.71], [3.124, 2.934, 14.177], [4.252, 0.568, 15.365], [1.257, 4.853, 15.422], [0.476, 6.68, 13.334]]}, "structure_after_r2SCAN": {"cell_angstrom": [10.5, 10.5, 29.0], "elements": "O O O O O O Si O O O O Si O Si O O O O O O Si Si O O O Si O O Si Si O O Si O O O Si Si O O O Si O Si O Si O O O O O Si Si Si O O Si Si O Si O Si O Si O O O Si O O O Si O O O Hf O O O Hf Hf Hf O O O Hf Hf O O O O O O O O O O O Hf O O Hf O Hf O Hf O O Hf Hf O O Hf O O Hf Hf Hf O O O O O Hf Hf Hf O O O O O O Hf O O O Hf Hf O O Hf Hf O O O O O Y B O Y Y O O O O O O O O Y B B B", "tags": "10001101011011010100010001101011110100110100101110011000110110110010001012112222121121221212222111111221211221212112211222212111121221121112221211111111111111111111", "positions_angstrom": [[1.318, 7.264, 12.294], [0.661, 9.747, 8.274], [6.392, 0.08, 6.009], [7.056, 6.276, 7.899], [9.206, 1.126, 11.925], [6.541, 4.48, 9.762], [3.548, 4.322, 8.521], [1.834, 1.129, 12.78], [1.014, 5.761, 5.651], [1.924, 8.862, 10.317], [7.875, 7.634, 13.75], [2.032, 4.522, 5.95], [3.887, 6.758, 11.733], [6.561, 9.387, 10.088], [0.21, 8.219, 6.156], [8.605, 2.111, 9.558], [8.786, 9.761, 6.999], [3.585, 5.344, 9.737], [6.623, 9.384, 8.424], [3.448, 2.837, 9.168], [7.683, 5.137, 8.83], [4.4, 8.281, 11.838], [4.848, 4.446, 7.552], [6.923, 8.059, 6.074], [3.56, 4.6, 5.298], [10.226, 6.291, 9.644], [4.938, 4.248, 11.812], [0.083, 6.417, 8.063], [1.606, 10.195, 9.477], [8.781, 2.547, 8.024], [7.398, 8.245, 10.972], [2.482, 4.453, 12.09], [2.656, 10.354, 13.408], [3.256, 9.177, 12.495], [0.452, 0.403, 5.896], [0.411, 2.87, 11.82], [10.4, 6.648, 6.452], [6.131, 1.59, 6.577], [0.672, 5.163, 10.346], [0.34, 9.804, 12.162], [1.228, 3.154, 5.501], [0.827, 4.392, 11.776], [7.602, 1.926, 7.136], [0.953, 1.858, 6.462], [10.177, 7.713, 10.416], [5.069, 4.354, 5.945], [8.722, 5.766, 9.867], [5.023, 8.994, 10.521], [4.244, 4.637, 14.821], [2.431, 1.623, 7.072], [10.278, 2.245, 7.516], [0.378, 1.104, 11.799], [8.005, 1.623, 10.982], [3.51, 1.493, 8.264], [5.62, 2.829, 5.625], [5.017, 1.381, 7.73], [7.114, 7.398, 12.362], [6.523, 4.356, 11.383], [8.871, 6.285, 5.966], [3.712, 5.226, 11.333], [0.872, 0.899, 10.249], [7.275, 6.494, 6.307], [7.004, 5.774, 12.055], [0.76, 8.472, 11.374], [2.263, 4.556, 7.562], [8.531, 4.134, 7.892], [6.978, 0.373, 10.647], [10.399, 9.663, 6.829], [6.222, 5.468, 5.552], [3.064, 0.186, 9.073], [2.091, 9.83, 14.788], [7.186, 9.444, 6.888], [2.522, 9.23, 17.988], [3.892, 9.936, 23.388], [7.631, 8.886, 19.242], [9.206, 7.686, 19.35], [9.128, 2.289, 21.387], [7.388, 7.496, 23.343], [7.394, 9.938, 23.391], [5.639, 3.537, 22.971], [5.69, 2.616, 19.264], [7.391, 0.878, 21.866], [9.042, 3.875, 17.69], [7.36, 1.114, 19.742], [3.89, 2.243, 23.338], [0.487, -0.128, 17.983], [3.894, 6.123, 21.865], [9.141, -0.241, 21.577], [2.102, 6.537, 17.68], [3.888, 4.686, 23.396], [0.306, 8.928, 19.445], [2.134, 2.283, 21.386], [0.394, 4.683, 23.401], [9.136, 7.537, 21.385], [5.643, -0.24, 21.574], [7.395, 3.639, 19.498], [3.892, 1.57, 15.883], [5.45, 6.657, 17.704], [2.106, 2.559, 19.257], [9.121, 0.803, 17.821], [0.32, 3.588, 19.453], [5.644, 8.788, 22.963], [5.637, 2.286, 21.383], [3.892, 5.162, 18.14], [7.389, 4.688, 23.4], [9.065, 2.436, 19.219], [1.435, 3.456, 14.822], [0.384, 2.241, 23.341], [9.138, 3.538, 22.975], [5.797, 7.745, 19.283], [5.643, 5.007, 21.581], [3.866, 1.193, 19.576], [7.391, 6.126, 21.871], [5.263, 9.453, 18.491], [0.195, 5.198, 15.965], [2.145, 8.785, 22.964], [0.395, 6.12, 21.868], [7.218, -0.128, 17.902], [2.194, 4.035, 17.777], [2.15, 7.532, 21.379], [7.384, 2.244, 23.344], [3.898, 7.494, 23.336], [9.142, 5.011, 21.588], [2.022, 7.725, 19.258], [3.891, 0.874, 21.863], [0.313, 5.007, 17.963], [0.44, 6.352, 19.72], [0.029, 8.824, 16.775], [0.409, 1.107, 19.743], [0.4, 7.491, 23.335], [7.326, 6.059, 16.032], [2.143, 5.005, 21.578], [9.142, 8.789, 22.968], [3.9, 3.786, 19.609], [7.396, 6.366, 19.65], [0.392, 9.932, 23.394], [7.391, 5.155, 17.797], [3.914, 0.305, 17.64], [3.863, 6.648, 19.701], [2.139, -0.243, 21.575], [0.39, 0.873, 21.868], [2.14, 3.536, 22.971], [1.987, 1.233, 17.704], [5.644, 7.535, 21.379], [5.808, 1.328, 17.683], [4.774, 9.899, 15.791], [0.19, 7.349, 14.304], [5.982, 7.784, 15.358], [3.528, 5.753, 14.926], [5.644, 8.044, 12.898], [1.854, 7.932, 15.722], [9.048, 7.427, 15.678], [5.588, 4.099, 17.743], [7.479, 9.015, 16.461], [9.227, 6.473, 17.794], [4.109, 0.671, 13.766], [0.127, 5.329, 12.947], [3.949, 7.02, 15.248], [2.127, 5.75, 14.837], [7.24, 2.923, 11.699], [3.249, 2.898, 13.986], [4.326, 0.512, 15.145], [1.196, 4.712, 15.175], [0.523, 6.632, 13.211]]}, "run_times": ["melt and quench of 2 cells with the learned potential PET-MAD, 64 runs (164 atoms): 2,114 to 5,485 s each on 4 vCPUs (AMD EPYC, Intel Xeon).", "r²SCAN relaxation, 128 runs (164 atoms): 118 to 1,173 s each on 16 vCPUs (AMD EPYC, Intel Xeon).", "HSE06 single point, 4 runs (164 atoms): 602 to 1,145 s each on 16 vCPUs (Intel Xeon)."]}